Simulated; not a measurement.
{"formula": "CaZr2Ir3", "space_group": "P4/mmm", "property": "optical response and colour of a metal", "method": {"name": "r²SCAN", "program": "dft", "known_error": "In our tests on 21 metals, its reflectance near 633 nm missed the measured one by 4 percentage points in the median, but by 19 to 28 in copper, TiN and AuAl₂, and in an earlier test by 38 in VN."}, "notes": ["The spectrum is that of independent particles, without local fields or spin–orbit coupling. The free electrons' damping isn't calculated, but taken as 0.1 eV. The transitions between bands are smeared by 0.1 eV, and their lifetimes, which would smooth peaks and dips, are left out.", "A reflectance is a flat surface's at normal incidence, and the colour is that of its mirror reflection in daylight. They and ε are means over polarisations. The film is free-standing and has that mean ε, and the sunlight is AM1.5G. The sphere is far smaller than the wavelength, and a value for a range is a mean over photon energy. The dip is the lowest clear local minimum from 390 to 750 nm, and its place is only rough.", "The lowest plasmon is taken as the first energy at which ε₁ rises through zero with an ε₂ under 2, or under 5 if that zero is sharp. The strongest peak of energy loss can lie far higher. Over 8 eV ε₁ often grazes zero, so the plasmon can be many eV wide, and another zero could have counted. Its energy hasn't been tested against measurement."], "structure": {"cell": {"a": 3.257, "c": 10.62}, "sites": [["Ca", "1a", 0, 0, 0], ["Zr", "2g", 0, 0, 0.337], ["Ir", "1d", 0.5, 0.5, 0.5], ["Ir", "2h", 0.5, 0.5, 0.1995]], "relaxed_in": "r²SCAN", "starting_structure": "a calculated one from the Alexandria database"}, "values": {"unscreened_plasma_energy_of_free_electrons_eV": 4.51, "least_unscreened_plasma_energy_over_polarisations_eV": 3.71, "polarisation_of_plasmon_and_onset": "along c", "lowest_plasmon_eV": 11.95, "interband_onset_eV": null, "reflectance_percent": {"450 nm": 38, "550 nm": 42, "633 nm": 53, "650 nm": 55}, "permittivity_at_633_nm": {"ε1": -3.5, "ε2": 13}, "dip_in_reflectance": {"wavelength_nm": 500, "reflectance_percent": 36}, "interband_ε2": {"0.5 eV": 58, "0.75 eV": 43, "1 eV": 38, "1.25 eV": 30, "1.5 eV": 23, "2 eV": 13, "3 eV": 12, "5 eV": 12}, "plasmonic_quality_−ε1/ε2_at_633_nm": 0.26, "colour_CIELAB": {"L*": 72, "a*": 8, "b*": 6, "C*": 10}, "sunlight_absorbed_by_an_opaque_piece_percent": 43, "daylight_through_a_10_nm_film_percent": 38, "width_of_hyperbolic_range_eV": 0.0, "absorption_of_a_small_sphere_in_water_um2_per_um3": {"400 to 700 nm": 17, "700 to 1350 nm": 5.6}, "mean_interband_ε2_from_800_to_2500_nm": 37}, "ground_state": {"method": "r²SCAN", "program": "dft", "energy_above_hull_meV_per_atom": 18, "magnetic_order": "none"}, "notes_on_the_results": {"notes": ["The free electrons' plasma energy is 4.51 eV (3.7 across c and 5.8 along c). The plasmon is given for light polarised along c, where the crystal conducts best. That polarisation's ε₁ first rises through zero at 2.13 eV, but with an ε₂ of 8.4 that is too damped to count as a plasmon. The lowest zero that is sharp, or has little loss, is the plasmon at 11.95 eV.", "Up to 8 eV, the mean ε₂ of the transitions between bands has a local peak of 18 at 3.5 eV. For light polarised along c, the ε₂ of the transitions between bands is already over 1 at 0.3 eV, the lowest energy that is looked at, so no onset is given. A clear window, in which it stays under 1 just above the plasmon, is looked for only where the plasmon lies under 5 eV.", "At 633 nm, depending on the polarisation, it reflects 54% across c and 50% along c, a contrast of 5 points by the unrounded values.", "Between 0.5 and 5 eV, a small sphere of it in water absorbs with its most prominent peak at 2.31 eV, where its cross-section for each volume is 20 μm² per μm³ and ε is 0.01 + 11i for the polarisation that absorbs most. By 5 eV that cross-section has risen further, to 44. The sphere's plasmon needs ε₁ near −3.5 and a small ε₂.", "From 4.04 eV to 4.69 eV, ε₁ is negative for one polarisation and positive for another, and that is the widest of several such stretches. But to count as hyperbolic it has to be larger in size than ε₂ in both, and no such range is 0.05 eV wide. Within that stretch it comes nearest at 4.40 eV, where ε is −1.3 + 14i across c and 5.0 + 16i along c."]}, "run_times": {"this_property": ["r²SCAN single point with independent-particle optics (6 atoms, 512 k-points, 128-point k-mesh for the optics, 109 bands, k·p interpolation between the k-points): 57 s on 4 vCPUs (AMD EPYC)."]}}